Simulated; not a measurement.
{"fragment": "C2H4", "formula": "C2H4", "covered_by": "CH*, 8 in the cell, or 7.8 a nm²", "face": "Ir(111)", "about": "Part of a network of reactions for the thermal atomic layer deposition of Ir on itself. The slab was cut from the crystal at rev-vdW-DF2's lattice (a = 3.859 Å), and is 11.1 Å thick, with its lowest 67% of atoms held. In rev-vdW-DF2's tests of this slab with Cl, CO and an adatom, a finer k-mesh than the energies' moved an energy of adsorption by up to 0.02 eV (1.0%), a wider cell (where the site was the same) by 0.05 eV (2.3%), and more held layers by 0.06 eV (2.9%), where the percentages are of those energies' mean size.", "method": "Plane-wave PAW DFT in our DFT code. rev-vdW-DF2 made the structures and vibrations, from starts that learned potentials proposed, and r²SCAN+rVV10, optB88-vdW and RPBE are single points on those structures. optB88-vdW is close kin to rev-vdW-DF2, so their agreement shows little. RPBE has no dispersion, so it binds large fragments too weakly, to the slab and to each other. A star marks what is adsorbed. Energies are electronic, with no zero-point energy unless they say so. PET-MAD ran with D3 dispersion. The slab is Ir96, with its lowest 64 atoms held, in a cell of 1.03 nm² by 27.5 Å, with a dipole correction. Its k-mesh is 2×2 shifted for structures and 3×3 shifted for energies, which are extrapolated from a Gaussian smearing of 0.2 eV. Each energy had a search for lower electronic states. rev-vdW-DF2's also tested for a magnet, and the other methods have spin only where it found one. In a bond or a structure the slab's atoms are marked (s) and the layer's (l), and z is from the slab's highest atom under the layer alone. Atoms count as bonded within 1.22 times the sum of their covalent radii plus 0.1 Å, and hollows of different stacking aren't told apart. Wavenumbers are with the slab held still, so by the reduced mass the stretch of a bond to one of its atoms is too low, by up to about half where that atom is much the lighter. The layer is held still too, so the stretch of a heavy atom's bond to one of its light atoms can be several times too low. The layer's copies are spectators, and whatever the equation names is added to them. Every structure has that same count, which stay whole on the slab but are arranged anew, and its energy is taken against the layer alone, as its own search arranged it, which needn't be the lowest way. What is added can squeeze the spectators into the rest of a small cell, which can cost more than on a wide face at this coverage. Only a metal atom that is added, bare or in a complex, may bond to spectators, and not if one of its ligands is their like. Any other bond to one counts as another species, and so as another step. Whether such a layer would form, or last at a process's temperature, isn't tested here.", "the_layer_alone_in_rev-vdW-DF2": {"copies_by_their_bonds": {"C to 3 Ir": 8}}, "known_errors": ["Against 9 binding energies of H, O and small molecules on Ru, Rh and Ir, derived from measurements, the mean absolute error was 0.33 eV (29% of the mean size) in rev-vdW-DF2, 0.49 (43%) in r²SCAN+rVV10, 0.33 (29%) in optB88-vdW and 0.29 (25%) in RPBE. In rev-vdW-DF2, all of them were too strong. RPBE's error is mostly that of NH₃ and two alkanes, which it binds too weakly or not at all. In rev-vdW-DF2, 7 differences between them of over 0.2 eV (0.61 on average) were 25% off, and 100% had the right sign. So rev-vdW-DF2 missed our pass mark (0.2 eV and 25%, with differences under 50% off and 85% right in sign). Trends between faces are barely tested. No measured case had a halogen, a precursor or a large ligand, or was on Mo or a compound.", "That check is of clean faces. Among spectators only two values were checked, water's binding among O on Ru and CO's barrier to burning among O on Rh (with 0.44 of a layer, against the measured 0.5), and the mean absolute error was 0.18 eV (20% of the mean size) in rev-vdW-DF2, 0.33 (37%) in r²SCAN+rVV10, 0.18 (21%) in optB88-vdW and 0.27 (30%) in RPBE. These are too few for a pass.", "A lower arrangement may exist. A fragment that is no step's reactant has seldom had such a start.", "Of 161 random states and tops on covered faces, a search twice as long from another seed found one lower by over 0.1 eV for 29 (18%), by 1.12 eV at most, and only a higher one for 25. It found one for 1 of the 2 that had none.", "In 14 random cases with no spin in the narrower cells, VASP's r²SCAN+rVV10 gave the saddles' heights over their two ends within 0.008 eV of this program's on average (1.0% of their mean size), and 0.04 eV at worst."], "search": "The learned potential PET-MAD relaxed 56 starts, and then 48 changes to the lowest. Another learned potential relaxed the lowest again. DFT relaxed 5 of the proposed structures.", "reaction": "C2H4(g) → C2H4*", "its_energy_eV": {"covered": {"rev-vdW-DF2": -1.01, "r²SCAN+rVV10": -1.21, "optB88-vdW": -0.92, "RPBE": 0.05, "range": "1.26 eV, 158% of their mean size (0.29 eV without RPBE)", "signs": "differ, but only by RPBE's"}, "clean": {"rev-vdW-DF2": -1.39, "r²SCAN+rVV10": -1.6, "optB88-vdW": -1.35, "RPBE": -0.61}}, "rise_from_the_clean_face_eV": {"rev-vdW-DF2": 0.38, "r²SCAN+rVV10": 0.39, "optB88-vdW": 0.43, "RPBE": 0.66, "range": "0.28 eV, 60% of their mean size (0.05 eV without RPBE)", "signs": "agree"}, "in_rev-vdW-DF2": {"bonded": "C to 1 Ir (×2)", "bonded_on_the_clean_face": "C to 1 Ir (×2)", "bonds_to_the_slab_Å": {"C1–Ir(s)": [2.14], "C4–Ir(s)": [2.15]}, "own_bonds_Å": {"C1–H2": 1.1, "C1–H3": 1.1, "C1–C4": 1.5, "C4–H5": 1.1, "C4–H6": 1.1}, "bader_charge_e": -0.19, "bader_charges_e": {"C1": -0.11, "H2": 0.0, "H3": 0.01, "C4": -0.1, "H5": 0.01, "H6": 0.01}, "work_function_eV": {"the_layer_alone": 4.19, "with_it": 4.1}, "wavenumbers_cm-1": "185 191 208 438 540 654 752 920 973 1018 1043 1172 1387 1404 2951 2961 3005 3028", "to_the_nearest_spectators_Å": ["H3–C(l) 2.65", "H6–C(l) 2.67", "H2–C(l) 3.14"], "structure_Å": "C1 0.00 0.00 1.92; H2 0.44 -0.92 2.34; H3 0.45 0.89 2.39; C4 -1.50 0.00 1.92; H5 -1.94 -0.92 2.33; H6 -1.96 0.88 2.39; Ir(s) 0.55 0.07 -0.15; Ir(s) -2.07 0.09 -0.15; C(l) 0.61 3.23 1.15; C(l) -2.18 3.20 1.10; C(l) 3.31 -1.41 1.15"}, "run_times": ["a search for a fragment's layers with the learned potential PET-MAD (136 atoms): 1,180 s on 16 vCPUs (AMD EPYC).", "anneals by molecular dynamics, and relaxations with a learned potential, and not DFT (112 atoms): 98 s on one shared H100.", "relaxations with a learned potential, and not DFT, 2 runs (112 to 118 atoms): 1 s each on one shared H100.", "rev-vdW-DF2 relaxation of a slab in our DFT code, 9 runs (112 to 118 atoms): 75 to 332 s each on 16 vCPUs (AMD EPYC, Intel Xeon).", "rev-vdW-DF2 single point on a slab in our DFT code, with a search for lower electronic states, 3 runs (112 to 118 atoms): 88 to 978 s each on 16 vCPUs (AMD EPYC, Intel Xeon).", "a search for a fragment's poses with the learned potential PET-MAD (102 atoms): 135 s on 16 vCPUs (AMD EPYC).", "a search for a fragment's poses among spectators with the learned potential PET-MAD (118 atoms): 461 s on 16 vCPUs (Intel Xeon).", "r²SCAN+rVV10 single point on a slab in our DFT code, with a search for lower electronic states, 2 runs (112 to 118 atoms): 234 to 353 s each on 16 vCPUs (AMD EPYC, Intel Xeon).", "optB88-vdW single point on a slab in our DFT code, with a search for lower electronic states, 2 runs (112 to 118 atoms): 85 to 94 s each on 16 vCPUs (AMD EPYC).", "RPBE single point on a slab in our DFT code, with a search for lower electronic states, 2 runs (112 to 118 atoms): 56 to 92 s each on 16 vCPUs (AMD EPYC, Intel Xeon).", "rev-vdW-DF2 force constants of an adsorbate by finite differences in our DFT code (118 atoms): 944 s on 16 vCPUs (AMD EPYC)."]}